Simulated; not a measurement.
{"series": "Gases through monolayer 1H-WS₂ with no defect", "what_changes": "the gas", "about": "These values are gathered from the members' own records, and the series may have further members that aren't given here. A pair of members is compared in the methods that have both. The methods disagree on it if two put it in opposite orders, each by more than any stated margin, and it's otherwise too close to tell if one is within that margin. Signs are counted likewise. A percentage is null where the mean size is within the margin. Agreement between methods doesn't show that they're right.", "quantities": [{"quantity": "the highest saddle on the lowest way through that was found, over the free gas and the empty sheet (negative where it's no barrier to a molecule that comes from the gas), in eV", "methods_and_checks": ["Plane-wave PAW DFT in VASP 6.6.1, on a neutral, free-standing sheet. r²SCAN+rVV10 (in TaS₂ and NbS₂, rev-vdW-DF2) relaxed the minima and paths, which the learned potential PET-MAD-S 1.6 proposed, and the other functionals are single points at its structures. Energies are static, with no zero-point terms. This kind missed four of its five marks against measurements, in r²SCAN+rVV10, one of them only for want of two rates. The barriers out of bilayer silica's cage for Ar, Kr and Xe are 1% under, 11% over and 22% over those that we infer from release temperatures on Ru (Zhong et al., Adv. Funct. Mater. 29, 1806583), so their rise from Ar to Xe is 57% too steep. Ten wells on graphene are 19% deeper in all than values scaled from graphite's, and neon's twice as deep. Three wells' heights are within 4%. Of twelve measured limits on rates through perfect sheets, ten are met, and for two we have no rate. We found no measured barrier for a known vacancy, boundary or hole, so those are unchecked. The search can miss a lower path or minimum. Eight random cases were searched again, harder and from another seed: seven gave the same within 2 meV, and one a top 16% higher. In cells 1.8 times as large, three cases on graphene and h-BN had tops and wells within 7%. The other functionals are at the main one's lattice constant, so part of their spread is strain. In graphene and h-BN, RPBE gains about 0.8 eV for each Å by which the sheet's bonds lengthen in all, which can be most of a low barrier, and rev-vdW-DF2 a third of that. On the chalcogenides that turns the relaxations' noise into up to 0.01 eV, or all of helium's well. "], "members": [{"member": "H₂", "note": "In r²SCAN+rVV10 the cell's moment at the top isn't that of the empty sheet and the free gas, so the top and any rate assume that the spin changes freely on the way. The gas bonds to the opening on its way, so it may stay there, and block it or react further, instead of passing. On the way one of the gas's own bonds stretches to 4.2 Å, and then forms again. The search met a minimum in which the gas has broken, 2.95 eV over the free gas in r²SCAN+rVV10, which includes any change in the sheet's own form.", "r²SCAN+rVV10": 5.3, "HSE06+D3(BJ)": 5.15, "rev-vdW-DF2": 5.31, "RPBE+D3(0)": 5.28}, {"member": "He", "r²SCAN+rVV10": 5.9, "HSE06+D3(BJ)": 5.97, "rev-vdW-DF2": 5.81, "RPBE+D3(0)": 6.01}, {"member": "Ne", "r²SCAN+rVV10": 8.91, "HSE06+D3(BJ)": 9.34, "rev-vdW-DF2": 8.85, "RPBE+D3(0)": 9.41}, {"member": "Ar", "r²SCAN+rVV10": 14.49, "HSE06+D3(BJ)": 14.58, "rev-vdW-DF2": 13.83, "RPBE+D3(0)": 14.66}], "agreement": {"margin": 0.05, "all methods": {"on_each_member's_sign": {"agree": 4, "disagree": 0}, "on_each_pair's_order": {"agree": 6, "disagree": 0}}, "HSE06+D3(BJ) against r²SCAN+rVV10": {"on_each_member's_sign": {"agree": 4, "disagree": 0}, "on_each_pair's_order": {"agree": 6, "disagree": 0}, "mean_difference": 0.11, "mean_absolute_difference_as_percent_of_the_mean_size": 2.1, "mean_absolute_difference_in_changes_between_members_as_percent_of_their_mean_size": 5.8}, "rev-vdW-DF2 against r²SCAN+rVV10": {"on_each_member's_sign": {"agree": 4, "disagree": 0}, "on_each_pair's_order": {"agree": 6, "disagree": 0}, "mean_difference": -0.2, "mean_absolute_difference_as_percent_of_the_mean_size": 2.4, "mean_absolute_difference_in_changes_between_members_as_percent_of_their_mean_size": 6.7}, "RPBE+D3(0) against r²SCAN+rVV10": {"on_each_member's_sign": {"agree": 4, "disagree": 0}, "on_each_pair's_order": {"agree": 6, "disagree": 0}, "mean_difference": 0.19, "mean_absolute_difference_as_percent_of_the_mean_size": 2.3, "mean_absolute_difference_in_changes_between_members_as_percent_of_their_mean_size": 5.3}}}, {"quantity": "the lowest unbonded minimum that was found at the opening before any hump of the way through, from above, over the free gas and the empty sheet (negative where it binds), in eV", "methods_and_checks": ["Plane-wave PAW DFT in VASP 6.6.1, on a neutral, free-standing sheet. r²SCAN+rVV10 (in TaS₂ and NbS₂, rev-vdW-DF2) relaxed the minima and paths, which the learned potential PET-MAD-S 1.6 proposed, and the other functionals are single points at its structures. Energies are static, with no zero-point terms. This kind missed four of its five marks against measurements, in r²SCAN+rVV10, one of them only for want of two rates. The barriers out of bilayer silica's cage for Ar, Kr and Xe are 1% under, 11% over and 22% over those that we infer from release temperatures on Ru (Zhong et al., Adv. Funct. Mater. 29, 1806583), so their rise from Ar to Xe is 57% too steep. Ten wells on graphene are 19% deeper in all than values scaled from graphite's, and neon's twice as deep. Three wells' heights are within 4%. Of twelve measured limits on rates through perfect sheets, ten are met, and for two we have no rate. We found no measured barrier for a known vacancy, boundary or hole, so those are unchecked. The search can miss a lower path or minimum. Eight random cases were searched again, harder and from another seed: seven gave the same within 2 meV, and one a top 16% higher. In cells 1.8 times as large, three cases on graphene and h-BN had tops and wells within 7%. The other functionals are at the main one's lattice constant, so part of their spread is strain. In graphene and h-BN, RPBE gains about 0.8 eV for each Å by which the sheet's bonds lengthen in all, which can be most of a low barrier, and rev-vdW-DF2 a third of that. On the chalcogenides that turns the relaxations' noise into up to 0.01 eV, or all of helium's well. "], "members": [{"member": "H₂", "r²SCAN+rVV10": -0.034, "HSE06+D3(BJ)": -0.065, "rev-vdW-DF2": -0.053, "RPBE+D3(0)": -0.069}, {"member": "He", "r²SCAN+rVV10": -0.011, "HSE06+D3(BJ)": -0.015, "rev-vdW-DF2": -0.024, "RPBE+D3(0)": -0.034}, {"member": "Ne", "r²SCAN+rVV10": -0.054, "HSE06+D3(BJ)": -0.038, "rev-vdW-DF2": -0.046, "RPBE+D3(0)": -0.053}, {"member": "Ar", "r²SCAN+rVV10": -0.093, "HSE06+D3(BJ)": -0.127, "rev-vdW-DF2": -0.098, "RPBE+D3(0)": -0.109}], "agreement": {"margin": 0.02, "all methods": {"on_each_member's_sign": {"agree": 3, "disagree": 0, "too_close_to_tell": 1}, "on_each_pair's_order": {"agree": 4, "disagree": 0, "too_close_to_tell": 2}}, "HSE06+D3(BJ) against r²SCAN+rVV10": {"on_each_member's_sign": {"agree": 3, "disagree": 0, "too_close_to_tell": 1}, "on_each_pair's_order": {"agree": 5, "disagree": 0, "too_close_to_tell": 1}, "mean_difference": -0.0133, "mean_absolute_difference_as_percent_of_the_mean_size": 44.3, "mean_absolute_difference_in_changes_between_members_as_percent_of_their_mean_size": 66.5}, "rev-vdW-DF2 against r²SCAN+rVV10": {"on_each_member's_sign": {"agree": 3, "disagree": 0, "too_close_to_tell": 1}, "on_each_pair's_order": {"agree": 5, "disagree": 0, "too_close_to_tell": 1}, "mean_difference": -0.00725, "mean_absolute_difference_as_percent_of_the_mean_size": 23.4, "mean_absolute_difference_in_changes_between_members_as_percent_of_their_mean_size": 33.5}, "RPBE+D3(0) against r²SCAN+rVV10": {"on_each_member's_sign": {"agree": 3, "disagree": 0, "too_close_to_tell": 1}, "on_each_pair's_order": {"agree": 4, "disagree": 0, "too_close_to_tell": 2}, "mean_difference": -0.0183, "mean_absolute_difference_as_percent_of_the_mean_size": 39.1, "mean_absolute_difference_in_changes_between_members_as_percent_of_their_mean_size": 43.2}}}]}